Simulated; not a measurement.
{"material": "HfMo₂ on H-terminated diamond(001)", "family": "contacts to diamond", "design": {"semiconductor": "diamond", "face": "(001)", "contact": "HfMo2", "termination": "H"}, "name": "HfMo₂ on H-terminated diamond(001)", "semiconductor": "diamond", "semiconductor_face": "(001)", "contact": "HfMo2", "contact_structure": "relaxed from COD 1522747", "contact_space_group": "Fd-3m", "spin": "none, so any magnetic order is left out", "terminating_element": "H", "segregated_element": null, "method": "Periodic cells of alternating semiconductor and contact, each with two interfaces and its own orientation of the contact, which takes the strain. The learned potential PET-MAD chose each cell's endings and arrangement. Our DFT code then relaxed all but the semiconductor's middle in r²SCAN (PAW, 480 eV). A barrier joins r²SCAN's Fermi level to the bulk's HSE06 band edges through the electrostatic potential in that middle, with spin–orbit coupling in the valence edge. It and the interface energy are means of the cell's two interfaces. The interface energy is against the bulk semiconductor and the strained contact, whose strain energy is the learned potential's, at the chemical potentials given, which are in the middle of any range that is left free, and against the pure element for any added atoms. That with no reservoir has each cell at the potentials that favour it least, of those that the two crystals allow. A relaxation has settled once its forces are under 0.12 eV/Å and the next step promises under 0.03 eV, or once they are under 0.35 eV/Å and two steps have gained under 0.03 eV.", "check_against_measurements": {"summary": "This method failed its comparison with measurements on such contacts. Against published hole barriers of 38 contacts on bare or terminated diamond, it was 0.62 eV off (root mean square), and 0.31 eV too high on average. The difference between two contacts or terminations was 0.66 eV off, which ties with the 0.67 eV of predicting none. Compounds and interface energies are unchecked. That comparison came before terminated faces were made to keep their order, and a rerun of most of those cases was no better. The calculated gap is 5.30 eV, against a measured 5.47 (as quoted by Baumann and Nemanich, Journal of Applied Physics 83, 2072, 1998). So these values are this method's, and aren't known to be a real contact's.", "properties": {}}, "notes": ["with one cell, the barrier is that of the arrangement found, and another search could give a different one", "every interface is clean and at 0 K; the search lets the outer 3 to 4 Å of each crystal mix, which for a reactive metal can take up most or all of the contact, as that may be only 11 Å thick", "the search is short and can miss the lowest arrangement, and the barriers have no image lowering or band bending", "the k-mesh is shifted to leave out the zone's centre, so states at a band's very edge aren't sampled; a negative barrier means that the Fermi level lies in the band, and its size is rough", "VASP supplied the band edges' small steps from the k-mesh to the true extrema, and the spin–orbit shift", "each face has one terminating atom for each of its outer atoms, and the search favoured arrangements that keep that layer on it under the contact"], "electron_barrier_eV": 4.18, "hole_barrier_eV": 1.11, "hse06_band_gap_eV": 5.3, "interface_energy_J_per_m2": 2.81, "interface_energy_with_no_reservoir_J_per_m2": 2.87, "values_are": "means over the cells", "cells_without_a_result": 0, "barrier_standard_error_eV": 0.14, "barrier_standard_error_is": "from the 0.14 eV by which such a contact's cells usually scatter", "chemical_potentials_against_the_elements_eV": {"C": 0.0, "Hf": -0.25, "Mo": -0.13}, "cells": [{"contact_face": "(110)", "contact_strains_percent": [0.1, -5.7], "area_angstrom2": 38.0, "formula": "C132H12Hf12Mo22", "electron_barrier_eV": 4.18, "hole_barrier_eV": 1.11, "interface_energy_J_per_m2": 2.81, "k_mesh": [6, 4, 1], "largest_force_eV_per_angstrom": 0.087, "relaxation_settled": true, "thickest_mixed_layer_angstrom": 0.0, "contact_atoms": 34, "contact_atoms_over_3.6_angstrom_from_the_semiconductors": 34, "structure_from_the_learned_potential": {"lattice_angstrom": [[5.035, 0.0, 0.0], [0.0, 7.553, 0.0], [2.539, -2.509, 39.236]], "species": ["Hf", "Hf", "Mo", "Mo", "Mo", "Mo", "Hf", "Hf", "Mo", "Mo", "H", "H", "H", "H", "H", "H", "C", "C", "C", "C", "C", "C", "C", "C", "C", "C", "C", "C", "C", "C", "C", "C", "C", "C", "C", "C", "C", "C", "C", "C", "C", "C", "C", "C", "C", "C", "C", "C", "C", "C", "C", "C", "C", "C", "C", "C", "C", "C", "C", "C", "C", "C", "C", "C", "C", "C", "C", "C", "C", "C", "C", "C", "C", "C", "C", "C", "C", "C", "C", "C", "C", "C", "C", "C", "C", "C", "C", "C", "C", "C", "C", "C", "C", "C", "C", "C", "C", "C", "C", "C", "C", "C", "C", "C", "C", "C", "C", "C", "C", "C", "C", "C", "C", "C", "C", "C", "C", "C", "C", "C", "C", "C", "C", "C", "C", "C", "C", "C", "C", "C", "C", "C", "C", "C", "C", "C", "C", "C", "C", "C", "C", "C", "C", "C", "C", "C", "C", "C", "H", "H", "H", "H", "H", "H", "Mo", "Mo", "Hf", "Hf", "Mo", "Mo", "Mo", "Mo", "Hf", "Hf", "Mo", "Mo", "Mo", "Mo", "Hf", "Hf", "Mo", "Mo", "Mo", "Mo", "Hf", "Hf", "Mo", "Mo"], "cartesian_positions_angstrom": [[2.502, 7.192, -15.112], [5.02, 1.537, -15.113], [3.759, 4.36, -15.062], [1.241, 4.359, -15.061], [5.016, 6.265, -13.64], [2.501, 2.459, -13.64], [2.5, 5.372, -12.525], [5.017, 3.342, -12.511], [1.244, 0.587, -12.387], [3.756, 0.582, -12.384], [1.236, 6.317, -9.838], [1.254, 1.256, -9.834], [3.808, 6.321, -9.839], [1.257, 3.779, -9.838], [3.78, 3.777, -9.836], [3.794, 1.27, -9.834], [4.234, 6.302, -8.824], [0.812, 1.261, -8.822], [0.812, 6.301, -8.822], [0.808, 3.78, -8.828], [4.228, 3.781, -8.825], [4.234, 1.265, -8.821], [1.166, 2.522, -8.015], [1.167, 7.558, -8.013], [1.167, 5.042, -8.019], [3.873, 5.043, -8.019], [3.879, 7.559, -8.014], [3.87, 2.522, -8.014], [2.524, 7.556, -7.211], [2.52, 5.039, -7.208], [2.518, 2.518, -7.203], [0.004, 7.557, -7.02], [0.002, 5.038, -7.026], [0.001, 2.52, -7.023], [2.521, 6.299, -6.281], [2.516, 3.781, -6.279], [2.518, 1.256, -6.278], [0.004, 6.297, -6.174], [5.038, 1.262, -6.171], [5.036, 3.78, -6.174], [3.765, 6.293, -5.339], [1.273, 3.772, -5.334], [1.275, 1.259, -5.335], [1.277, 6.294, -5.339], [3.762, 3.774, -5.338], [3.764, 1.26, -5.338], [3.762, 2.516, -4.447], [3.763, 7.553, -4.451], [1.273, 2.514, -4.446], [1.272, 5.035, -4.451], [1.273, 7.552, -4.449], [3.763, 5.034, -4.452], [2.518, 0.0, -3.561], [2.518, 2.518, -3.561], [2.518, 5.036, -3.561], [0.0, 0.0, -3.561], [0.0, 2.518, -3.561], [0.0, 5.036, -3.561], [2.518, 1.259, -2.67], [2.518, 3.777, -2.67], [2.518, 6.294, -2.67], [0.0, 1.259, -2.67], [0.0, 3.777, -2.67], [5.036, 6.294, -2.67], [3.777, 6.294, -1.78], [3.777, 1.259, -1.78], [3.777, 3.777, -1.78], [1.259, 6.294, -1.78], [1.259, 1.259, -1.78], [1.259, 3.777, -1.78], [3.777, 7.553, -0.89], [3.777, 2.518, -0.89], [3.777, 5.036, -0.89], [1.259, 7.553, -0.89], [1.259, 2.518, -0.89], [1.259, 5.036, -0.89], [0.0, 5.036, 0.0], [0.0, 0.0, 0.0], [0.0, 2.518, 0.0], [2.518, 5.036, 0.0], [2.518, 0.0, 0.0], [2.518, 2.518, 0.0], [0.0, 6.294, 0.89], [0.0, 1.259, 0.89], [0.0, 3.777, 0.89], [2.518, 6.294, 0.89], [2.518, 1.259, 0.89], [2.518, 3.777, 0.89], [1.259, 3.777, 1.78], [1.259, 6.294, 1.78], [1.259, 1.259, 1.78], [3.777, 3.777, 1.78], [3.777, 6.294, 1.78], [3.777, 1.259, 1.78], [1.259, 5.036, 2.67], [1.259, 7.553, 2.67], [1.259, 2.518, 2.67], [3.777, 5.036, 2.67], [3.777, 7.553, 2.67], [3.777, 2.518, 2.67], [2.518, 2.518, 3.561], [2.518, 5.036, 3.561], [2.518, 0.0, 3.561], [5.036, 2.518, 3.561], [5.036, 5.036, 3.561], [5.036, 0.0, 3.561], [2.523, 3.776, 4.444], [2.516, 6.295, 4.442], [2.52, 1.259, 4.443], [0.003, 3.777, 4.451], [5.034, 1.259, 4.454], [5.034, 6.293, 4.452], [1.276, 3.777, 5.331], [3.763, 1.261, 5.338], [3.76, 6.292, 5.338], [3.767, 3.775, 5.337], [1.272, 6.296, 5.336], [1.274, 1.264, 5.335], [3.761, 7.552, 6.224], [1.274, 5.034, 6.226], [3.761, 5.034, 6.227], [1.272, 7.556, 6.223], [1.273, 2.523, 6.227], [3.765, 2.518, 6.227], [5.033, 7.555, 7.064], [5.035, 5.035, 7.062], [0.001, 2.52, 7.069], [2.516, -0.002, 7.167], [2.519, 2.512, 7.168], [2.52, 5.036, 7.172], [-0.003, 6.292, 7.912], [0.004, 3.782, 7.918], [0.006, 1.259, 7.912], [2.513, 6.295, 8.098], [2.519, 1.256, 8.096], [2.519, 3.773, 8.094], [3.869, 3.774, 8.906], [3.867, 6.297, 8.904], [1.166, 1.256, 8.903], [3.874, 1.257, 8.9], [1.17, 3.772, 8.909], [1.16, 6.298, 8.906], [4.222, 2.514, 9.711], [0.807, 0.002, 9.715], [4.227, 5.036, 9.708], [0.803, 2.512, 9.708], [4.229, 7.555, 9.709], [0.804, 5.034, 9.706], [3.781, 2.513, 10.724], [3.775, 5.036, 10.717], [1.23, 0.017, 10.731], [1.251, 5.029, 10.716], [3.804, 0.019, 10.724], [1.244, 2.523, 10.721], [3.778, 1.858, 13.269], [1.269, 1.854, 13.27], [5.039, 4.603, 13.404], [2.525, 6.651, 13.417], [2.521, 3.727, 14.53], [5.043, -0.016, 14.529], [1.264, 5.629, 15.95], [3.781, 5.63, 15.951], [5.039, 2.804, 15.999], [2.524, 0.909, 16.002], [5.039, -0.046, 17.333], [2.522, 3.754, 17.333], [1.264, 1.855, 18.696], [3.782, 1.854, 18.697], [2.523, 6.581, 18.705], [5.041, 4.684, 18.704], [2.521, 3.742, 20.062], [5.041, -0.035, 20.061], [3.782, 5.63, 21.427], [1.265, 5.628, 21.427], [5.04, 2.804, 21.421], [2.523, 0.908, 21.422], [5.04, -0.024, 22.786], [2.523, 3.73, 22.79]]}, "structure_relaxed_in_r2scan": {"lattice_angstrom": [[5.035, 0.0, 0.0], [0.0, 7.553, 0.0], [2.547, -2.57, 39.761]], "species": ["Hf", "Hf", "Mo", "Mo", "Mo", "Mo", "Hf", "Hf", "Mo", "Mo", "H", "H", "H", "H", "H", "H", "C", "C", "C", "C", "C", "C", "C", "C", "C", "C", "C", "C", "C", "C", "C", "C", "C", "C", "C", "C", "C", "C", "C", "C", "C", "C", "C", "C", "C", "C", "C", "C", "C", "C", "C", "C", "C", "C", "C", "C", "C", "C", "C", "C", "C", "C", "C", "C", "C", "C", "C", "C", "C", "C", "C", "C", "C", "C", "C", "C", "C", "C", "C", "C", "C", "C", "C", "C", "C", "C", "C", "C", "C", "C", "C", "C", "C", "C", "C", "C", "C", "C", "C", "C", "C", "C", "C", "C", "C", "C", "C", "C", "C", "C", "C", "C", "C", "C", "C", "C", "C", "C", "C", "C", "C", "C", "C", "C", "C", "C", "C", "C", "C", "C", "C", "C", "C", "C", "C", "C", "C", "C", "C", "C", "C", "C", "C", "C", "C", "C", "C", "C", "H", "H", "H", "H", "H", "H", "Mo", "Mo", "Hf", "Hf", "Mo", "Mo", "Mo", "Mo", "Hf", "Hf", "Mo", "Mo", "Mo", "Mo", "Hf", "Hf", "Mo", "Mo", "Mo", "Mo", "Hf", "Hf", "Mo", "Mo"], "cartesian_positions_angstrom": [[2.497, 7.356, -15.32], [5.015, 1.663, -15.316], [3.752, 4.505, -15.345], [1.235, 4.51, -15.345], [5.014, 6.397, -13.949], [2.497, 2.619, -13.942], [2.494, 5.551, -12.769], [5.012, 3.483, -12.757], [1.249, 0.754, -12.624], [3.773, 0.718, -12.627], [1.226, 6.304, -9.844], [1.234, 1.256, -9.841], [3.807, 6.303, -9.844], [1.249, 3.769, -9.84], [3.786, 3.766, -9.839], [3.8, 1.258, -9.842], [4.224, 6.294, -8.829], [0.808, 1.256, -8.827], [0.809, 6.294, -8.829], [0.811, 3.775, -8.831], [4.226, 3.774, -8.831], [4.225, 1.257, -8.828], [1.168, 2.516, -8.023], [1.169, 7.552, -8.02], [1.169, 5.035, -8.023], [3.866, 5.034, -8.023], [3.867, 7.552, -8.02], [3.866, 2.515, -8.022], [2.518, 7.552, -7.213], [2.518, 5.034, -7.214], [2.516, 2.517, -7.214], [-0.0, 7.552, -7.028], [0.0, 5.034, -7.03], [0.0, 2.518, -7.028], [2.518, 6.293, -6.287], [2.518, 3.776, -6.287], [2.518, 1.258, -6.287], [-0.0, 6.293, -6.179], [5.035, 1.257, -6.178], [5.035, 3.777, -6.178], [3.763, 6.294, -5.34], [1.273, 3.776, -5.34], [1.272, 1.259, -5.34], [1.272, 6.294, -5.34], [3.763, 3.776, -5.34], [3.763, 1.259, -5.34], [3.763, 2.518, -4.45], [3.763, 7.553, -4.45], [1.272, 2.518, -4.45], [1.273, 5.036, -4.45], [1.273, 7.553, -4.45], [3.763, 5.036, -4.45], [2.518, 0.0, -3.561], [2.518, 2.518, -3.561], [2.518, 5.036, -3.561], [0.0, 0.0, -3.561], [0.0, 2.518, -3.561], [0.0, 5.036, -3.561], [2.518, 1.259, -2.67], [2.518, 3.777, -2.67], [2.518, 6.294, -2.67], [0.0, 1.259, -2.67], [0.0, 3.777, -2.67], [5.036, 6.294, -2.67], [3.777, 6.294, -1.78], [3.777, 1.259, -1.78], [3.777, 3.777, -1.78], [1.259, 6.294, -1.78], [1.259, 1.259, -1.78], [1.259, 3.777, -1.78], [3.777, 7.553, -0.89], [3.777, 2.518, -0.89], [3.777, 5.036, -0.89], [1.259, 7.553, -0.89], [1.259, 2.518, -0.89], [1.259, 5.036, -0.89], [0.0, 5.036, 0.0], [0.0, 0.0, 0.0], [0.0, 2.518, 0.0], [2.518, 5.036, 0.0], [2.518, 0.0, 0.0], [2.518, 2.518, 0.0], [0.0, 6.294, 0.89], [0.0, 1.259, 0.89], [0.0, 3.777, 0.89], [2.518, 6.294, 0.89], [2.518, 1.259, 0.89], [2.518, 3.777, 0.89], [1.259, 3.777, 1.78], [1.259, 6.294, 1.78], [1.259, 1.259, 1.78], [3.777, 3.777, 1.78], [3.777, 6.294, 1.78], [3.777, 1.259, 1.78], [1.259, 5.036, 2.67], [1.259, 7.553, 2.67], [1.259, 2.518, 2.67], [3.777, 5.036, 2.67], [3.777, 7.553, 2.67], [3.777, 2.518, 2.67], [2.518, 2.518, 3.561], [2.518, 5.036, 3.561], [2.518, 0.0, 3.561], [5.036, 2.518, 3.561], [5.036, 5.036, 3.561], [5.036, 0.0, 3.561], [2.516, 3.776, 4.444], [2.518, 6.294, 4.443], [2.518, 1.258, 4.443], [-0.001, 3.776, 4.455], [5.035, 1.259, 4.455], [5.036, 6.294, 4.455], [1.273, 3.775, 5.34], [3.762, 1.257, 5.339], [3.762, 6.293, 5.339], [3.76, 3.776, 5.339], [1.275, 6.293, 5.339], [1.275, 1.258, 5.339], [3.762, 7.551, 6.229], [1.274, 5.034, 6.229], [3.761, 5.034, 6.229], [1.275, 7.551, 6.229], [1.274, 2.516, 6.229], [3.761, 2.517, 6.228], [5.036, 7.55, 7.066], [5.035, 5.034, 7.065], [-0.001, 2.515, 7.065], [2.519, -0.001, 7.176], [2.518, 2.516, 7.176], [2.518, 5.034, 7.177], [-0.0, 6.29, 7.919], [-0.001, 3.775, 7.916], [0.0, 1.257, 7.916], [2.519, 6.294, 8.103], [2.518, 1.257, 8.102], [2.519, 3.775, 8.103], [3.866, 3.774, 8.912], [3.867, 6.294, 8.913], [1.168, 1.257, 8.908], [3.867, 1.256, 8.908], [1.169, 3.773, 8.909], [1.17, 6.293, 8.911], [4.226, 2.514, 9.714], [0.811, -0.001, 9.716], [4.225, 5.033, 9.719], [0.809, 2.515, 9.714], [4.228, 7.552, 9.717], [0.81, 5.032, 9.717], [3.8, 2.516, 10.729], [3.785, 5.028, 10.728], [1.227, 0.012, 10.732], [1.249, 5.028, 10.726], [3.808, 0.012, 10.732], [1.234, 2.518, 10.729], [3.775, 1.963, 13.433], [1.253, 1.934, 13.436], [5.045, 4.7, 13.564], [2.528, 6.76, 13.577], [2.526, 3.832, 14.748], [5.043, 0.056, 14.754], [1.269, 5.717, 16.15], [3.786, 5.72, 16.15], [5.043, 2.874, 16.122], [2.525, 1.012, 16.126], [5.044, 0.048, 17.552], [2.526, 3.836, 17.549], [1.266, 1.941, 18.903], [3.784, 1.941, 18.903], [2.526, 6.668, 18.898], [5.043, 4.766, 18.898], [2.525, 3.828, 20.281], [5.043, 0.051, 20.282], [3.784, 5.716, 21.66], [1.266, 5.716, 21.66], [5.042, 2.89, 21.665], [2.525, 0.988, 21.665], [5.042, 0.057, 23.015], [2.524, 3.822, 23.012]]}}], "notes_on_the_results": {"notes": ["the search could add or remove atoms at the chemical potentials given, as if from a reservoir, and the interface energy includes what that gained; had the two crystals been their only source, with pure elements left over, the same cells would give 2.87 J/m², or less if those elements reacted in turn"]}, "run_times": ["structure search with the learned potential PET-MAD, 2 runs (111 to 178 atoms): 936 to 1,243 s each on 16 vCPUs (Intel Xeon).", "r²SCAN relaxation in our DFT code (178 atoms): 408 s on 16 vCPUs (AMD EPYC).", "r²SCAN single point in our DFT code (178 atoms): 590 s on 16 vCPUs (Intel Xeon)."]}